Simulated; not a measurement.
{"formula": "Zr6P5", "space_group": "C2/m", "property": "orbital make-up of the electronic states", "method": {"name": "r²SCAN, with Löwdin's projections of the states", "program": "our DFT code", "known_error": "In our tests on 61 crystals, our DFT code and VASP agreed within 0.05 eV on a centre and 1 point on a share nine times in ten, but another choice of orbitals often changes a share by 10 to 60% of itself, and typically moves a centre by 0.1 eV, or by 0.3 for an early metal's d and 0.7 for a metal's p."}, "notes": ["Our DFT code projects the states on free atoms' orbitals, made orthogonal by Löwdin's method, and our own script averages over energy, so counts and shares are approximate.", "A shell's centre is the mean energy of the middle 80% of its filled states, over all its element's atoms, and its marks are the means around their 10% and 90% points. Its count includes its share of the bonds, so a formally empty shell has one too.", "Energies are from the Fermi level, and states are counted down to −17 eV. A shell may have gaps between its marks, so its centre is a mean and needn't be a level. Weight in a distant band can pull a mark far out, and the centre too.", "Densities of states are of both spins, and are converged to about 5%, except beside narrow peaks and in dips. Those at the Fermi level are averaged over about 0.1 eV, so beside a steep edge they take in its tail.", "The rest of the states lies in shells that aren't named, such as most elements' outer s, or in no orbital, as between the atoms. Most metals' empty p shells aren't projected on, so their neighbours' counts and shares take in part of that weight."], "values": {"filled_shells": {"Zr 4d": {"electrons_per_atom": 3.2, "centre_eV": -3.12, "lower_mark_eV": null, "upper_mark_eV": -0.6}, "P 3p": {"electrons_per_atom": 3.7, "centre_eV": -4.25, "lower_mark_eV": -5.7, "upper_mark_eV": -3.0}}, "states_at_the_fermi_level_per_eV_per_atom": 0.48, "mean_states_per_eV_per_atom_in_ranges_from_the_fermi_level": {"−1.5 to 0 eV": 0.42, "−0.3 to 0 eV": 0.32, "0 to 0.3 eV": 0.52, "0 to 1.5 eV": 0.63}, "shares_at_the_fermi_level_percent": {"Zr 4d": 87, "P 3p": 7, "the rest": 6}, "states_at_the_fermi_level_per_eV_per_atom_of_its_element": {"Zr 4d": 0.77, "P 3p": 0.073}}, "structure": {"cell": {"a": 6.43, "b": 11.106, "c": 6.436, "beta": 109.34}, "sites": [["Zr", "4i", 0.2372, 0, 0.7615], ["Zr", "8j", 0.2405, 0.1756, 0.2458], ["P", "2a", 0, 0, 0], ["P", "4g", 0, 0.3357, 0], ["P", "4h", 0, 0.1659, 0.5]], "relaxed_in": "r²SCAN", "starting_structure": "a calculated one from the Alexandria database"}, "ground_state": {"method": "r²SCAN", "program": "our DFT code", "energy_above_hull_meV_per_atom": 63, "magnetic_order": "none"}, "notes_on_the_results": {"notes": ["Part of Zr 4d lies far down, among the s bands, which pull its lower mark down to −7.9 eV, so that isn't given as a value.", "Within 1.5 eV of the Fermi level the density of states, per eV and atom and averaged over about 0.1 eV, is highest (0.79) at +1.25 eV. Within 1.5 eV of the Fermi level it is lowest (0.20) at −0.30 eV."]}, "run_times": {"this_property": ["Our DFT code, r²SCAN single point with density of states (11 atoms, 294 k-points, 1,859-point k-mesh for the density of states): 39 s on 16 vCPUs (AMD EPYC)."]}}